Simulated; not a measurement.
{"material": "amorphous Hf₃₅La₂₅Y₂₅Ti₁₅ oxide", "nominal_atomic_percent": {"Hf": 12.73, "La": 9.09, "O": 63.64, "Ti": 5.45, "Y": 9.09}, "how_its_cells_were_made": "The learned potential PET-MAD-S 1.6 cooled 6 melts of about 100 atoms (starting temperature 4300 to 4500 K) at 95 to 280 K/ps, with its pressure corrected to DFT's, to 45% of their starting temperature, and then to 300 K in a few ps. VASP, in r²SCAN+rVV10 without spin, then relaxed each glass's atoms and volume at 0 K. Springs kept the hot anions from pairing. So fast a quench leaves more disorder than a real glass has, and the composition may really crystallise or unmix.", "cell": "Number 5 of 6. One cell's values scatter about the glass's.", "atoms_in_the_cell": {"Hf": 13, "La": 9, "O": 63, "Ti": 5, "Y": 9}, "structure": {"method": "A learned potential's quench, last relaxed in r²SCAN+rVV10 by our DFT code.", "cubic_cell_side_angstrom": 11.001, "positions_angstrom": {"Hf": [[6.49, 10.56, 2.34], [3.29, 10.59, 2.54], [0.59, 5.17, 0.21], [6.53, 8.68, 10.74], [0.74, 1.62, 1.07], [6.62, 2.27, 4.0], [2.49, 7.45, 8.25], [1.17, 4.64, 3.41], [8.12, 8.69, 5.27], [6.13, 5.56, 10.08], [3.15, 5.14, 5.85], [2.12, 1.93, 6.89], [5.52, 7.36, 6.94]], "La": [[10.49, 1.72, 4.58], [9.15, 7.08, 1.84], [8.43, 3.53, 1.65], [8.44, 5.1, 5.24], [7.39, 10.88, 8.24], [3.72, 3.25, 1.76], [3.19, 3.95, 9.33], [3.87, 0.01, 9.98], [9.58, 2.98, 9.06]], "O": [[6.95, 6.97, 5.44], [10.41, 9.17, 1.62], [2.72, 0.93, 1.21], [5.51, 4.04, 8.88], [4.6, 2.24, 10.78], [9.27, 8.5, 6.89], [3.79, 8.65, 7.11], [2.04, 5.96, 9.84], [10.72, 8.56, 9.71], [6.26, 3.95, 5.22], [1.58, 5.97, 6.94], [1.58, 10.98, 3.63], [2.42, 8.79, 1.92], [4.91, 0.66, 3.36], [1.12, 8.67, 7.27], [1.37, 3.41, 5.46], [6.73, 9.64, 4.04], [0.64, 0.59, 6.42], [1.07, 2.72, 2.79], [0.58, 10.81, 10.9], [4.01, 6.11, 7.85], [3.4, 0.67, 6.02], [7.63, 6.83, 10.89], [10.52, 4.91, 2.01], [8.18, 9.2, 9.71], [9.64, 10.24, 4.48], [4.93, 9.94, 1.18], [2.16, 5.25, 1.74], [9.59, 0.54, 9.01], [3.59, 3.44, 6.95], [7.2, 0.91, 10.66], [9.77, 3.21, 6.49], [8.52, 2.96, 4.02], [5.63, 9.72, 9.35], [7.7, 9.35, 1.33], [5.29, 1.25, 8.53], [9.9, 5.78, 7.23], [10.75, 5.18, 4.81], [7.24, 3.87, 10.71], [0.6, 7.12, 0.79], [6.51, 1.18, 5.72], [9.91, 2.16, 0.29], [4.5, 6.49, 5.35], [9.94, 5.25, 10.13], [0.94, 3.4, 8.06], [7.52, 1.21, 2.44], [5.88, 3.51, 2.59], [7.52, 2.41, 8.34], [10.44, 0.63, 2.33], [7.69, 5.58, 2.86], [3.67, 9.26, 4.24], [1.99, 6.36, 4.4], [6.52, 9.2, 6.66], [2.14, 0.93, 8.64], [2.41, 8.67, 10.02], [5.09, 7.32, 10.44], [4.47, 4.98, 0.2], [9.31, 7.46, 4.23], [0.97, 8.64, 4.24], [4.23, 6.98, 2.62], [3.45, 4.29, 3.99], [1.46, 3.28, 0.02], [6.83, 6.55, 8.31]], "Ti": [[0.77, 8.82, 0.12], [6.26, 2.34, 9.96], [10.92, 9.94, 3.23], [0.14, 4.39, 6.69], [2.86, 7.75, 3.51]], "Y": [[2.05, 9.95, 5.71], [9.03, 7.19, 8.87], [0.01, 7.3, 5.77], [9.19, 10.9, 0.25], [5.6, 5.55, 3.63], [0.35, 10.5, 8.55], [5.76, 2.83, 7.06], [3.3, 6.92, 0.56], [5.18, 10.48, 5.48]]}}, "density": {"method": "The volume that VASP's r²SCAN+rVV10 gave after the learned potential's quench.", "known_error": "It was 4% from the measured density (root mean square) in 45 oxide glasses and dense films.", "g_per_cm3": 7.01}, "thermal_conductivity": {"method": "Calculated by the harmonic theory of Allen and Feldman, in r²SCAN+rVV10 without spin, by our plane-wave PAW DFT code. That relaxed the cell's atoms again at its volume, to 0.003 eV/Å, and found its force constants by perturbation theory, at 500 eV and Γ. They were interpolated to 4×4×4 wavevectors, with the long-ranged forces of the Born charges. A mode's diffusivity sums its couplings to the others by the heat flux, and we gave that sum's delta function a Gaussian's standard deviation of 1.1 meV, which is four spacings of the lower half of the modes. The modes have Bose–Einstein statistics, and the structure is frozen at every temperature. Anharmonicity, the long free paths of sound waves, any electrons' heat and a film's interfaces are left out.", "known_error": "It usually reads low, and it failed its check on films. For about 55 bulk oxide glasses at room temperature, it gave a median 0.8 of the measured value, and 0.65 to 1.1 for eight in ten. About a quarter of those were measured as diffusivities, which we multiplied by our own heat capacities. For 19 oxide and nitride films the median was 0.8 too, but that range was 0.5 to 1.6, and it predicted the changes between one laboratory's films no better than assuming none. In–Zn and In–Ga–Zn oxides read 0.45 to 0.75, and no oxide of Hf or Zr could be checked. Other temperatures are nearly unchecked, and the cold values can be much lower still, as Si₃N₄'s was at 100 K.", "at_300_k_w_per_m_k": 0.829, "along_x_y_and_z_at_300_k_w_per_m_k": [0.846, 0.868, 0.771], "by_temperature_w_per_m_k": {"100 K": 0.415, "150 K": 0.575, "200 K": 0.691, "250 K": 0.772, "300 K": 0.829, "400 K": 0.897, "500 K": 0.934, "600 K": 0.956}}, "dielectric_response": {"method": "Perturbation theory in r²SCAN+rVV10 by our DFT code, on a shifted 2×2×2 mesh, with the ions' part from the harmonic modes at Γ. One soft mode can dominate that part in a cell.", "known_error": "These weren't themselves checked against measurements. In 356 oxide cells both constants were a median 2% above those of a method in VASP, whose static constant erred by about 25% against measured oxides. That one was 1.6 to 1.8 times too high for five of nine films with much La or Zr, and only 0.4 to 0.6 of the four highest measured constants, those of Nb₂O₅, SrTa₂O₆, LaLuO₃ and a bismuth borate.", "electronic_dielectric_constant": 4.37, "static_dielectric_constant": 21.5, "mean_born_charges_e": {"Hf": 4.85, "La": 4.21, "O": -2.52, "Ti": 4.53, "Y": 3.88}}, "notes_on_the_results": {"remarks": ["1 of the 6 melts showed Bragg peaks at first, and ended amorphous only when cooled again, faster."]}, "run_times": ["r²SCAN+rVV10 relaxation, perturbation theory with a field and Allen–Feldman sums in our DFT code (99 atoms): 766 s on 16 vCPUs (AMD EPYC)."]}